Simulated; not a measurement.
{"formula": "BaBi2F12", "space_group": "P1", "property": "piezoelectric response", "method": {"name": "r²SCAN+rVV10, from the Berry phases and stresses of strained cells, the Born charges and the vibrations at Γ, at 0 K, with the response to a field in r²SCAN", "program": "dft", "known_error": "In our tests of r²SCAN on three crystals like wurtzite, d₃₃ was 2 to 20% from the measured one, and a soft crystal's coefficients, or those whose electrons' and atoms' parts largely cancel, can be much further off."}, "notes": ["The coefficients are the independent ones of one domain, in Voigt's notation, with x along a and y in the plane of a and b. e is for a held strain, and d for a free crystal. Both change sign in the inverted crystal.", "The values leave out spin–orbit coupling.", "The remaining notes are on the crystal's structure and ground state.", "The gap of a halide in r²SCAN+rVV10 is typically 25 to 35% too narrow, by our tests."], "caution": "Some of these results are doubtful; see the notes after them.", "structure": {"cell": {"a": 5.146, "b": 5.701, "c": 9.095, "alpha": 96.28, "beta": 106.34, "gamma": 111.84}, "sites": [["Ba", "1a", 0, 0, 0], ["Bi", "1a", 0.1067, 0.4626, 0.6428], ["Bi", "1a", 0.4052, 0.6824, 0.2594], ["F", "1a", 0.0565, 0.5324, 0.0448], ["F", "1a", -0.0374, 0.7095, 0.7344], ["F", "1a", 0.1571, 0.3484, 0.299], ["F", "1a", 0.1838, 0.8957, 0.2893], ["F", "1a", 0.3108, 0.242, 0.6054], ["F", "1a", 0.3335, 0.7332, 0.5474], ["F", "1a", 0.4583, 0.6444, 0.8506], ["F", "1a", 0.5497, 0.4571, 0.1471], ["F", "1a", 0.5759, -0.0472, 0.1396], ["F", "1a", 0.7801, 0.8366, 0.4402], ["F", "1a", 0.7436, 0.3163, 0.4512], ["F", "1a", 0.9037, 0.206, 0.7565]], "relaxed_in": "r²SCAN+rVV10", "starting_structure": "a guess, made by putting other elements into another crystal's structure, and relaxing or resizing it with learned potentials"}, "values": {"largest_longitudinal_e_C_per_m2": 0.74, "largest_longitudinal_d_pC_per_N": null, "largest_shear_d_pC_per_N": null, "size_of_hydrostatic_d_pC_per_N": 7.8, "largest_longitudinal_g_mV_m_per_N": null, "largest_thickness_coupling_k2_percent": 15.0, "largest_shear_thickness_coupling_k2_percent": null, "largest_clamped_film_e31f_C_per_m2": 0.62, "largest_harvesting_figure_GPa": 5.7, "e_C_per_m2": {"e11": -0.15, "e12": -0.07, "e13": 0.13, "e14": -0.12, "e15": -0.15, "e16": -0.1, "e21": 0.05, "e22": 0.02, "e23": 0.11, "e24": -0.23, "e25": -0.16, "e26": 0.04, "e31": -0.14, "e32": 0.0, "e33": -0.29, "e34": 0.2, "e35": 0.37, "e36": -0.08}, "d_pC_per_N": null}, "ground_state": {"method": "r²SCAN+rVV10", "program": "dft", "energy_above_hull_meV_per_atom": 38, "magnetic_order": "none"}, "notes_on_the_results": {"notes": ["Elastic constants, with the atoms free and no field: C₁₁ = 30.6, C₁₂ = 13.3, C₁₃ = 12.2, C₂₂ = 38.5, C₂₃ = 22.0, C₃₃ = 41.4, C₄₄ = 15.4, C₅₅ = 11.1 and C₆₆ = 6.8 GPa, among others.", "The longitudinal e is largest in size along (x, y, z) = (−0.42, −0.42, 0.81), at −0.74 C/m². Of that, −0.02 comes from the electrons with the atoms held, and −0.72 from the atoms' shifts.", "A plate's most nearly longitudinal thickness vibration has a coupling k² of up to 15.0%, with the plate's normal along (x, y, z) = (−0.52, −0.52, 0.68). Along it, the static permittivity with the cell held is 8.6, and the stiffness against stretching is 35 GPa. A shear thickness vibration's k² is too unsure to count as a result, since a small error in the forces would change it by more than a quarter.", "In a film that its substrate holds in the plane, the transverse coefficient e₃₁,f, which is the charge on its faces for a stretch in the plane, is up to 0.62 C/m² in size, with the film's normal along (x, y, z) = (0.44, −0.74, 0.52). With that normal, e₃₁,f is −0.62 C/m² for a stretch along (x, y, z) = (0.89, 0.29, −0.34), against +0.02 for one across that. Of the −0.62, +0.01 comes from the electrons with the atoms held, and −0.63 from the atoms' shifts. The harvesting figure e₃₁,f²/ε is up to 5.7 GPa, with the normal along (x, y, z) = (0.47, −0.72, 0.51), where e₃₁,f is 0.61 C/m² in size and the film's relative permittivity is 7.5.", "The strain coefficients d are too unsure to count one by one, since together they would change by more than a quarter with C₁₁, C₂₂, … C₆₆ each 1 GPa stiffer and the vibrations stiffer by their likely error. Most of that change comes from the elastic constants. So stiffened, the largest longitudinal d would be 35.5 pC/N, a plate's largest voltage coefficient g would be 374 mV m/N and the largest shear coefficient would be 71.4 pC/N. The hydrostatic coefficient, which is the polarisation that an equal pressure on all sides gives, is less sensitive, and is 7.8 pC/N in size.", "Those oversensitive figures came out as follows: the shear k² 29.0%, the largest longitudinal d 78.8 pC/N, a plate's largest g 732.4 mV m/N and the largest shear coefficient 174.3 pC/N.", "The remaining notes are on the crystal's structure and ground state.", "The crystal's relaxation moved far from the starting structure.", "The crystal lies 38 meV per atom above another structure of this formula, one built by analogy with a form of AgBi₂F₁₂, in space group P-1."]}, "run_times": {"this_property": ["r²SCAN+rVV10 finite-difference Γ-point phonons with their ground state (15 atoms, 48 k-points): 8.3 min on 16 vCPUs (Intel Xeon).", "r²SCAN DFPT permittivity and Born charges with their ground state (15 atoms, 48 k-points, further k-points of its own for the field's response): 43 s on 16 vCPUs (Intel Xeon).", "r²SCAN+rVV10 single point with Berry-phase polarisation, 13 runs (15 atoms, 75 k-points): 6 to 20 s each on 16 vCPUs, summing to 2.7 min.", "Together these used 3.1 vCPU-hours."]}}